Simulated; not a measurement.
{"formula": "Cs4NaPa3Se8", "space_group": "R-3m", "property": "magnetic ground state among collinear orders", "method": {"name": "r²SCAN+rVV10", "program": "dft", "known_error": "On compounds of Ce, Yb and the actinides in our tests, it told rightly whether a magnet has a net moment or is an antiferromagnet in 29 of 41, and gave moments to 30 of 43 that have no magnetic order. Its competing phases and elements may have used any of our builds. Put on one zero, their energies agreed within 0.13 meV per atom in nine of ten, but about one magnetic run in fifty ended in another state."}, "notes": ["The moments are spins alone, and a site's is that within a sphere whose radius is about 0.4 of its atom's shortest bond.", "The values with spin–orbit coupling rest on a further run, with no atom moved and the spins started along c. All the others leave it out.", "Few compounds of Pa have been made, so a missing competing phase is likelier than usual.", "A partly filled 5f shell has several states in r²SCAN, and a calculation can end in one that is up to 0.1 eV per atom above the lowest, with another gap and another ranking of the magnetic orders.", "The moments on protactinium are the spins alone, without the orbital moment, which opposes the spin and is usually as large or larger. The real moments on protactinium, and their order, may be quite different, or they may vanish.", "r²SCAN puts the filled 5f levels of protactinium too high and the empty ones too low, so the real gap may be much wider than r²SCAN's."], "caution": "Some of these results are doubtful; see the notes after them.", "values": {"magnetic_order": "antiferromagnetic", "net_moment_μB_per_formula_unit": 0.0, "site_moments_μB": {"Pa": [1.23, -1.23, 1.1, -1.1]}, "with_spin_orbit": {"sizes_of_spin_moments_μB": {"Pa": 1.03}}, "without_it_on_the_same_k_points": {"sizes_of_spin_moments_μB": {"Pa": {"from": 1.1, "to": 1.23}}}}, "structure": {"cell": {"a": 8.609, "c": 24.966}, "sites": [["Cs", "3a", 0, 0, 0], ["Cs", "9e", 0.5, 0, 0], ["Na", "3b", 0, 0, 0.5], ["Pa", "9d", 0.5, 0, 0.5], ["Se", "6c", 0, 0, 0.2305], ["Se", "18h", 0.1594, 0.8406, 0.104]], "relaxed_in": "r²SCAN+rVV10", "starting_structure": "a calculated one from the Alexandria database"}, "ground_state": {"method": "r²SCAN+rVV10", "program": "dft", "energy_above_hull_meV_per_atom": 6}, "notes_on_the_results": {"notes": ["By their coarse meshes of k-points, the list's energies can be several meV off.", "Spins are opposed in 2/3 of the Pa–Pa pairs at 4.30 Å. The spins form (110) layers 2.2 Å apart, two up and two down.", "This is the lowest state found from five collinear starts. The list's distances and energies, per Pa, are from rougher runs with fewer k-points, on the structure relaxed from parallel spins. With the two compared states relaxed and with the full k-points, this state lies 5.1 meV per Pa below parallel spins. The list leaves out the state without moments, which lies at +459.", "In its magnetic order, a distortion strains the crystal by up to 0.5% and shifts atoms by up to 0.05 Å, which is averaged out in the structure that is given. Before that averaging, 1/3 of Pa has 6 Se (2 at 2.90, 2 at 2.91 and 2 at 2.97 Å) and 2/3 has 6 Se at 2.87 to 2.96 Å.", "The ground state's band edges weren't searched for again with spin–orbit coupling, so its gap with that may be too wide."]}}